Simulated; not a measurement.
{"formula": "Nb2Se9", "space_group": "P-1", "property": "point defect", "of": {"defect": "Cl on Se's site", "site": ["Se", "2i", 0.2303, 0.4265, 0.0884]}, "method": {"name": "HSE06 supercell at one k-point, with the atoms held where r²SCAN+rVV10 left them after a search in PBEsol, and corrected for its size", "program": "VASP 6.6.1, with our DFT code for the band gap and the permittivities, and pydefect 0.10.1 for the correction", "known_error": "Twenty donors' levels were 0.13 eV from measured ones on average, but the eight deeper than 0.1 eV were 0.3 off and the worst 1.2."}, "notes": ["Only the nearest neighbours are listed, so longer bonds may be left out."], "caution": "Some of these results are doubtful; see the notes after them.", "structure": {"cell": {"a": 8.213, "b": 8.351, "c": 8.464, "alpha": 98.83, "beta": 94.66, "gamma": 91.96}, "sites": [["Nb", "2i", 0.0838, 0.1375, 0.1023], ["Nb", "2i", 0.4109, 0.4022, 0.3626], ["Se", "2i", 0.0515, 0.5936, 0.7793], ["Se", "2i", 0.0759, 0.8405, 0.1747], ["Se", "2i", 0.1089, 0.2878, 0.4146], ["Se", "2i", 0.1666, 0.0258, 0.8104], ["Se", "2i", 0.2303, 0.4265, 0.0884], ["Se", "2i", 0.311, 0.6824, 0.5046], ["Se", "2i", 0.4046, 0.0954, 0.1913], ["Se", "2i", 0.4646, 0.3039, 0.6445], ["Se", "2i", 0.4734, 0.6889, 0.917]], "relaxed_in": "r²SCAN+rVV10", "starting_structure": "a calculated one from the Materials Project"}, "values": {"host_band_gap_eV": 1.48, "stable_charges": [0, -1], "further_charges_may_be_stable": true, "transition_levels": [{"charges": "0/-1", "above_valence_band_eV": null, "below_conduction_band_eV": null}]}, "ground_state": {"method": "r²SCAN+rVV10", "program": "our DFT code", "energy_above_hull_meV_per_atom": 0, "magnetic_order": "none"}, "notes_on_the_results": {"notes": ["Charges from +1 to −1 were calculated, in a supercell of 66 atoms whose images lie 11.9 Å apart. There, at one mean-value k-point, away from Γ, VASP relaxed ten defect structures with PBEsol, and then, with r²SCAN+rVV10, the best at each charge that the defect held. A relaxation stops, often at its first step in the second functional, once it is predicted to gain under 4 meV more in the first or 8 meV in the second, and that gain is counted. One that runs out of steps may have up to 50 meV left. The size correction (after Kumagai and Oba) uses a static permittivity of 7 to 22 by axis. Of three sites it is on the one that is lowest at a charge of +1, by 0.57 and 0.67 eV in PBEsol. Its other charges were started only there, and on another site its levels may differ. Of the nine sites that Se has, only three were calculated.", "VASP then ran HSE06 on two of the defect's structures and on the perfect cell, with the atoms held. Those are the states that were stable in r²SCAN or might become so, and the hybrid hasn't tested any other charge. The valence-band top is the perfect cell's highest level, moved by r²SCAN's step from its k-point to the true top, and the gap of 1.5 eV is HSE06's by our DFT code.", "A carrier is widely spread in the hybrid. In so small a cell its exchange with itself and the size correction then make its level too deep, so that isn't settled. In our tests such acceptors came out 0.15 to 0.35 eV deeper than measured.", "As the Fermi level rises through the gap, the defect's charge goes from 0 to −1. (0/−1) isn't settled, and came out 0.19 eV above the valence-band top and 1.29 eV below the conduction-band bottom. No positive state was found to be stable in the gap.", "Counting from the valence-band top, the study from r²SCAN+rVV10's energies, in the same gap, has (0/−1) not settled.", "At a charge of 0, with one unpaired electron and 85% of the atoms' spin on two Nb, it has 2 Nb at 2.60 Å and 1 Se at 3.15 Å, where Se had 2 Se at 2.66 Å and 2 Nb at 2.69 Å (of which 1 Se is now 3.21 Å away), and lies 0.3 Å off the site, and one Se atom has moved 1.0 Å away from the defect's site. At a charge of −1, it has 2 Nb at 2.65 Å and 2 Se at 3.18 Å, where Se had 2 Se at 2.66 Å and 2 Nb at 2.69 Å, and one Se atom has moved 0.8 Å away from the defect's site.", "At a charge of 0, HSE06 leaves a force of 1.1 eV/Å, net of any in the perfect cell, on an atom, so that state might gain up to some tenths of an eV by relaxing. At a charge of 0 a carrier has a wide orbital, which in so small a cell gains up to 0.08 eV too much by exchange with itself, so it may be bound that much less.", "The study in r²SCAN has this doubt. By a count of its electrons it could be a donor, but no run at a positive charge gave a state that is counted. r²SCAN's valence band lies above HSE06's, and may cover a donor level. So any level near that band may be wrong, and a positive charge may be stable.", "The remaining notes are on the crystal's structure and ground state.", "At its size, the gap in r²SCAN+rVV10 is typically 20 to 40% too narrow, by our tests, and can be under half the real one."]}, "run_times": {"this_property": ["Our DFT code, r²SCAN single point, 2 runs (22 atoms): 9 s (3×3×3 k-mesh) and 18 s (80 k-points) on 16 vCPUs (AMD EPYC).", "Our DFT code, r²SCAN single point with band energies, 4 runs (22 atoms): from 10 s (36 k-points, bands at 4 k-points) to 52 s (48 k-points, bands at 151 k-points) on 16 vCPUs (AMD EPYC), summing to 1.9 min.", "Our DFT code, HSE06 single point with band energies (22 atoms, 24 k-points, bands at 3 k-points): 6.0 min on 32 vCPUs (AMD EPYC).", "Our DFT code, r²SCAN DFPT Γ-point phonons, permittivity and Born charges with their ground state (22 atoms, 48 k-points, further k-points of its own for the field's response): 6.9 min on 16 vCPUs (AMD EPYC).", "pydefect, finite-size charge corrections, 10 runs: 2 to 3 s each on 4 vCPUs (AMD EPYC), summing to 22 s.", "Its runs, timed or not, include those on the perfect crystal, and the semilocal search for the defect's structures."]}}